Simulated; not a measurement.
{"subject": "A step of wet etching: the Ge–Ge bond of Ge(OH)₃–GeH₃, attacked in water by peracetic acid with HF, as an oxidant, with 3 further water molecules", "context": "The cluster is a free molecule that stands for one site of germanium, with no lattice to hold it. The etchant is met in mixtures of HF, H₂O₂ and acetic acid. Clusters and etchants are crossed systematically, so this needn't be a workable etch, and one step's rate isn't a film's etch rate.", "cluster_smiles": "[OH][Ge:1]([OH])([OH])[GeH3:2]", "etchant_smiles": "[OH:3][O:4]C(C)=O.F", "numbered_atoms": "1 is the centre, 2 leaves it, and 3 or an atom like it attacks, and parts from 4. Protons on N, O, S and halogens are free to move, so the names are of the starting forms.", "total_charge": 0, "method": {"search": "A learned potential (OrbMol-v2), with a correction for the solvent that we fitted to DFT, searched at random for the complexes, intermediates and saddles, with protons passing directly or by way of the other molecules. It kept only paths on which the named etchant breaks the named bond, though a water may bind the centre too, and which leave the cluster's other bonds whole. So an attack by another of the molecules, on another bond or on a capping group may be faster. Most of that search ran on a quicker network that we taught to copy the potential, which then refined the lowest. All structures are closed shells, so no path by way of radicals, or of the solid's own electrons and holes, was searched.", "structures_and_vibrations": "B3LYP-D4 in PySCF, in a C-PCM continuum of water with SMD's radii (but at least 2 Å for metals), then converged the lowest candidates, followed each saddle downhill to both its ends by relaxations in short steps, and gave the vibrations, by differences of its forces. Its basis is def2-SVP on H to F, and def2-TZVP on heavier atoms without the main groups' f functions, with diffuse functions on N, chalcogens and halogens. Every structure, vibration and energy here is from DFT or beyond. ", "energies": "Final energies are single points by PySCF, in the def2-TZVPD basis with density fitting, in SMD's continuum of water at 25 °C, with SMD18's radii for Br and I and at least 2 Å for each metal. Elements past Kr have def2's scalar-relativistic core potentials, and there is no other relativity, no spin–orbit coupling and no counterpoise correction. The second continuum is C-PCM, with 1.2 times the van der Waals radii (1.32 Å for H, and at least 2.4 Å for metals) and no surface tensions. The values in a vacuum are on the same structures. There most ions with two or more negative charges don't bind their last electrons, which only the basis holds in. CCSD(T) is a composite estimate of its basis limit in a vacuum, with ωB97M-V's solvation energy added: Hartree–Fock in quadruple zeta, MP2's correlation extrapolated from triple and quadruple zeta (both by PySCF), and Psi4's DLPNO-CCSD(T) less its local MP2 in triple zeta, with its normal cut-offs, but for a tight one on pairs and looser ones on triples. The bases are jun-cc-pV(n+d)Z for H, B to F and Al to Cl, cc-pwCVnZ for the d block, and aug-cc-pwCVnZ less its highest diffuse shell for the heavier p block, with core potentials from Cu on. The d block's outer cores and the heavier p block's d shells are correlated, and other cores are frozen. On 14 small reactions of ours, the local approximation was 0.014 eV (0.6% of their mean size) from canonical CCSD(T) on average, and at most 0.04 eV (3%), and bound every complex a little too weakly.", "charges_and_bond_orders": "Charges, Wiberg's bond orders (both in intrinsic atomic orbitals) and frontier levels are ωB97M-V's in SMD. Atoms are numbered by their lines in that point's own structure, and angles are in degrees.", "free_energies": "A free energy adds to each method's energy the zero-point and thermal terms of a rigid rotor and harmonic oscillator, with Grimme's free-rotor entropy for soft modes, at 1 mol/L. Each state is the lowest arrangement that was found for it, with no symmetry number or entropy of conformers, so values are for one bond. Changes of conformer and of hydrogen bonds, the moves of protons away from an intermediate's centre or within the reactants' and products' complexes, and a metal's uptake of water are all taken to be fast.", "barriers_and_rates": "The barrier is the largest rise in free energy along the path, from the separate reactants, their complex, or any intermediate that is reached before that rise's top. B3LYP-D4, with estimated thermal terms, judges which minima off the path are so reached. But where such a minimum seemed deep enough to raise the barrier, and its way in lay within about 30 kJ/mol of that top, ωB97M-V at 25 °C settles it for all methods. Every method's barrier is along the path that is lowest by ωB97M-V, which needn't be its own lowest. Rates are Eyring's, with no tunnelling or recrossing. The continuum is that of pure water at 25 °C at every temperature, which is a rough stand-in for a hot or concentrated bath, and its own entropy is counted in the energy. Bringing molecules together costs a gas's entropy here, so a barrier from the separate reactants probably grows too fast with temperature, by roughly 15 kJ/mol in 100 K, and these rates give no reliable activation energy."}, "known_errors": "These calculations missed their check against measurements, in every method. On 31 measured rates of molecules in water, ωB97M-V's barriers are 13 kJ/mol (17%) off on average, which is over a hundredfold in rate. It orders 49 of 53 clearly different pairs of molecules' rates rightly, but its differences are about as far off as the measured ones are large. Against 19 etch rates of Si, Ge and their compounds, each taken as one site's barrier, it's 27 kJ/mol (30%) off, and orders only 16 of 21 clear pairs rightly, so it doesn't predict selectivities. Its 22 activation energies are 30 kJ/mol (51%) too low on average. No molecule tested an oxidation, fluoride's attack on Si, or any bond of Si or Ge but Si–O, and nothing tested HfO₂, ZrO₂, a low-k film or any III–V compound but AlN. For bonds of Ge, ωB97M-V rightly makes SiGe slower than Si in TMAH, but with a barrier 40 kJ/mol (46%) too high. That of Ge in H₂O₂ is 57 (83%) too high, which wrongly makes it slower than Si there, though it really etches far faster. In our oxidations by peroxides, ωB97M-V is on average 14 kJ/mol (about 12% of the barrier) above CCSD(T) at 100 highest saddles whose O–O is over 1.7 Å, by up to 49, but on average level with it at 292 shorter ones. So a barrier with a long O–O is probably too high, and its choice between two mechanisms with unlike O–O lengths is unreliable. The products' complex is the lowest oxidised form that was found, which may lie further steps beyond the last saddle. In our own tests, three new searches in place of the one, with an earlier and less thorough way of following them up, moved 102 barriers by 4 kJ/mol (6%) on average, 13 of them by over 10, and by at most 26. Converging and vibrating the structures again in a triple-zeta basis on every atom moved 21 smaller cases' barriers by 1.2 kJ/mol (1.4%) on average, and by at most 4. The forces leave out the grid's response. Adding it, on a finer grid, moved 34 structures' free energies by 0.3 kJ/mol on average (0.4% of a typical barrier), and by at most 3.", "separate_reactants": {"about": "The zero of every level is the cluster alone at 1 mol/L, and the etchant together with its waters at 1 mol/L, each in the continuum. That leaves out the coming together of C₂H₄O₃ and HF from a dilute bath, whose free energy is +7 kJ/mol by ωB97M-V at 1 mol/L, from three waters round each.", "cluster": {"centre": "Ge2", "centre's_charge": 1.37, "centre's_neighbours": [{"atoms": "Ge2–Ge5", "group": "GeH₃, which leaves", "length_ang": 2.442, "bond_order": 0.9, "charge": 0.26}, {"atoms": "Ge2–O1", "group": "OH", "length_ang": 1.804, "bond_order": 0.75, "charge": -0.89, "hydrogen_bonds_accepted": 0, "angle_from_the_leaving_atom": 117}, {"atoms": "Ge2–O3", "group": "OH", "length_ang": 1.799, "bond_order": 0.76, "charge": -0.88, "hydrogen_bonds_accepted": 0, "angle_from_the_leaving_atom": 117}, {"atoms": "Ge2–O4", "group": "OH", "length_ang": 1.813, "bond_order": 0.73, "charge": -0.89, "hydrogen_bonds_accepted": 0, "angle_from_the_leaving_atom": 114}], "highest_filled_eV": -9.989, "lowest_empty_eV": 0.733}, "etchant_with_its_waters": {"molecules": "C₂H₄O₃ + HF + 3 H₂O", "highest_filled_eV": -11.069}}, "mechanism": "oxidation in several steps", "lowest_path_found": [{"point": "the reactants' complex", "molecules": "Ge₂H₆O₃ + C₂H₄O₃ + HF + 3 H₂O", "free_energy_at_25_C_kJ_per_mol": {"ωB97M-V": 16.5, "PBE0-D3(BJ)": 11.5, "r²SCAN-D4": 10.1, "LC-ωPBE-D3(BJ)": 16.3, "ωB97M-V in C-PCM": 13.4}, "energy_without_thermal_terms_by_ωB97M-V_kJ_per_mol": -47.2, "centre": "Ge2", "centre's_charge": 1.34, "centre's_neighbours": [{"atoms": "Ge2–Ge5", "group": "GeH₃, which leaves", "length_ang": 2.438, "bond_order": 0.91, "charge": 0.28}, {"atoms": "Ge2–O1", "group": "OH", "length_ang": 1.817, "bond_order": 0.73, "charge": -0.85, "hydrogen_bonds_accepted": 1, "angle_from_the_leaving_atom": 109}, {"atoms": "Ge2–O3", "group": "OH", "length_ang": 1.803, "bond_order": 0.76, "charge": -0.88, "hydrogen_bonds_accepted": 0, "angle_from_the_leaving_atom": 118}, {"atoms": "Ge2–O4", "group": "OH", "length_ang": 1.804, "bond_order": 0.74, "charge": -0.84, "hydrogen_bonds_accepted": 1, "angle_from_the_leaving_atom": 118}]}, {"point": "saddle 1", "what": "Between the two ends of its descents, Ge2–F11 forms.", "unstable_mode_per_cm": "77i", "that_mode_mostly_changes": ["Ge2–F11"], "free_energy_at_25_C_kJ_per_mol": {"ωB97M-V": 53.2, "PBE0-D3(BJ)": 52.6, "r²SCAN-D4": 47.6, "LC-ωPBE-D3(BJ)": 53.9, "ωB97M-V in C-PCM": 56.5}, "energy_without_thermal_terms_by_ωB97M-V_kJ_per_mol": -14.8, "centre": "Ge2", "centre's_charge": 1.32, "centre's_neighbours": [{"atoms": "Ge2–Ge5", "group": "GeH₃, which leaves", "length_ang": 2.435, "bond_order": 0.92, "charge": 0.33}, {"atoms": "Ge2–O1", "group": "OH", "length_ang": 1.803, "bond_order": 0.75, "charge": -0.84, "hydrogen_bonds_accepted": 1, "angle_from_the_leaving_atom": 120}, {"atoms": "Ge2–O3", "group": "OH₂", "length_ang": 1.912, "bond_order": 0.54, "charge": -0.7, "hydrogen_bonds_accepted": 0, "angle_from_the_leaving_atom": 108}, {"atoms": "Ge2–O4", "group": "OH", "length_ang": 1.781, "bond_order": 0.82, "charge": -0.87, "hydrogen_bonds_accepted": 0, "angle_from_the_leaving_atom": 117}, {"atoms": "Ge2–F11", "group": "F", "length_ang": 2.795, "bond_order": 0.07, "charge": -0.71, "hydrogen_bonds_accepted": 2, "angle_from_the_leaving_atom": 89}]}, {"point": "intermediate 1", "what": "an adduct", "molecules": "Ge₂H₇O₃F + C₂H₄O₃ + 3 H₂O", "free_energy_at_25_C_kJ_per_mol": {"ωB97M-V": 10.1, "PBE0-D3(BJ)": 15.9, "r²SCAN-D4": 9.4, "LC-ωPBE-D3(BJ)": 14.8, "ωB97M-V in C-PCM": 4.7}, "energy_without_thermal_terms_by_ωB97M-V_kJ_per_mol": -61.1, "centre": "Ge2", "centre's_charge": 1.36, "centre's_neighbours": [{"atoms": "Ge2–Ge5", "group": "GeH₃, which leaves", "length_ang": 2.438, "bond_order": 0.91, "charge": 0.28}, {"atoms": "Ge2–O1", "group": "OH", "length_ang": 1.829, "bond_order": 0.69, "charge": -0.82, "hydrogen_bonds_accepted": 1, "angle_from_the_leaving_atom": 125}, {"atoms": "Ge2–O3", "group": "OH₂", "length_ang": 2.084, "bond_order": 0.37, "charge": -0.72, "hydrogen_bonds_accepted": 0, "angle_from_the_leaving_atom": 93}, {"atoms": "Ge2–O4", "group": "OH", "length_ang": 1.82, "bond_order": 0.71, "charge": -0.83, "hydrogen_bonds_accepted": 1, "angle_from_the_leaving_atom": 123}, {"atoms": "Ge2–F11", "group": "F", "length_ang": 1.888, "bond_order": 0.47, "charge": -0.66, "hydrogen_bonds_accepted": 0, "angle_from_the_leaving_atom": 95}]}, {"point": "saddle 2", "what": "Between the two ends of its descents, H29 moves from O6 to O13, H30 moves from O14 to O4 and H31 moves from O13 to O14.", "unstable_mode_per_cm": "568i", "that_mode_mostly_changes": ["O14–H30", "O4–H30"], "free_energy_at_25_C_kJ_per_mol": {"ωB97M-V": 64.0, "PBE0-D3(BJ)": 61.1, "r²SCAN-D4": 50.9, "LC-ωPBE-D3(BJ)": 63.7, "ωB97M-V in C-PCM": 73.4}, "energy_without_thermal_terms_by_ωB97M-V_kJ_per_mol": 6.6, "centre": "Ge2", "centre's_charge": 1.38, "centre's_neighbours": [{"atoms": "Ge2–Ge5", "group": "GeH₃, which leaves", "length_ang": 2.439, "bond_order": 0.9, "charge": 0.27}, {"atoms": "Ge2–O1", "group": "OH", "length_ang": 1.798, "bond_order": 0.78, "charge": -0.87, "hydrogen_bonds_accepted": 0, "angle_from_the_leaving_atom": 129}, {"atoms": "Ge2–O3", "group": "OH₂", "length_ang": 2.107, "bond_order": 0.36, "charge": -0.75, "hydrogen_bonds_accepted": 0, "angle_from_the_leaving_atom": 94}, {"atoms": "Ge2–O4", "group": "OH₂", "length_ang": 1.882, "bond_order": 0.58, "charge": -0.72, "hydrogen_bonds_accepted": 0, "angle_from_the_leaving_atom": 120}, {"atoms": "Ge2–F11", "group": "F", "length_ang": 1.862, "bond_order": 0.49, "charge": -0.65, "hydrogen_bonds_accepted": 0, "angle_from_the_leaving_atom": 95}], "other_changing_bonds": [{"atoms": "O4–H30", "length_ang": 1.188, "bond_order": 0.44}, {"atoms": "O13–H31", "length_ang": 1.567, "bond_order": 0.18}, {"atoms": "O14–H30", "length_ang": 1.232, "bond_order": 0.4}, {"atoms": "O14–H31", "length_ang": 1.022, "bond_order": 0.66}]}, {"point": "intermediate 2", "what": "an adduct", "molecules": "Ge₂H₈O₃F⁺ + C₂H₃O₃⁻ + 3 H₂O", "free_energy_at_25_C_kJ_per_mol": {"ωB97M-V": 55.6, "PBE0-D3(BJ)": 56.0, "r²SCAN-D4": 50.4, "LC-ωPBE-D3(BJ)": 58.9, "ωB97M-V in C-PCM": 66.0}, "energy_without_thermal_terms_by_ωB97M-V_kJ_per_mol": -10.4, "centre": "Ge2", "centre's_charge": 1.37, "centre's_neighbours": [{"atoms": "Ge2–Ge5", "group": "GeH₃, which leaves", "length_ang": 2.437, "bond_order": 0.9, "charge": 0.29}, {"atoms": "Ge2–O1", "group": "OH₂", "length_ang": 2.171, "bond_order": 0.32, "charge": -0.72, "hydrogen_bonds_accepted": 0, "angle_from_the_leaving_atom": 89}, {"atoms": "Ge2–O3", "group": "OH", "length_ang": 1.768, "bond_order": 0.83, "charge": -0.9, "hydrogen_bonds_accepted": 0, "angle_from_the_leaving_atom": 131}, {"atoms": "Ge2–O4", "group": "OH₂", "length_ang": 2.028, "bond_order": 0.41, "charge": -0.71, "hydrogen_bonds_accepted": 0, "angle_from_the_leaving_atom": 98}, {"atoms": "Ge2–F11", "group": "F", "length_ang": 1.789, "bond_order": 0.6, "charge": -0.59, "hydrogen_bonds_accepted": 0, "angle_from_the_leaving_atom": 121}]}, {"point": "saddle 3", "what": "Between the two ends of its descents, Ge2–O6 forms.", "unstable_mode_per_cm": "52i", "that_mode_mostly_changes": ["Ge2–O6"], "free_energy_at_25_C_kJ_per_mol": {"ωB97M-V": 78.7, "PBE0-D3(BJ)": 87.0, "r²SCAN-D4": 73.1, "LC-ωPBE-D3(BJ)": 91.8, "ωB97M-V in C-PCM": 75.2}, "energy_without_thermal_terms_by_ωB97M-V_kJ_per_mol": 1.7, "centre": "Ge2", "centre's_charge": 1.33, "centre's_neighbours": [{"atoms": "Ge2–Ge5", "group": "GeH₃, which leaves", "length_ang": 2.445, "bond_order": 0.9, "charge": 0.33}, {"atoms": "Ge2–O1", "group": "OH₂", "length_ang": 2.191, "bond_order": 0.31, "charge": -0.71, "hydrogen_bonds_accepted": 0, "angle_from_the_leaving_atom": 88}, {"atoms": "Ge2–O3", "group": "OH", "length_ang": 1.785, "bond_order": 0.79, "charge": -0.86, "hydrogen_bonds_accepted": 0, "angle_from_the_leaving_atom": 155}, {"atoms": "Ge2–O4", "group": "OH₂", "length_ang": 2.074, "bond_order": 0.38, "charge": -0.7, "hydrogen_bonds_accepted": 0, "angle_from_the_leaving_atom": 98}, {"atoms": "Ge2–O6", "group": "O(O)", "length_ang": 2.651, "bond_order": 0.13, "charge": -0.55, "hydrogen_bonds_accepted": 2, "angle_from_the_leaving_atom": 80}, {"atoms": "Ge2–F11", "group": "F", "length_ang": 1.808, "bond_order": 0.56, "charge": -0.61, "hydrogen_bonds_accepted": 0, "angle_from_the_leaving_atom": 107}]}, {"point": "intermediate 3", "what": "an adduct", "molecules": "Ge₂C₂H₁₁O₆F + 3 H₂O", "free_energy_at_25_C_kJ_per_mol": {"ωB97M-V": 42.2, "PBE0-D3(BJ)": 54.5, "r²SCAN-D4": 39.8, "LC-ωPBE-D3(BJ)": 57.4, "ωB97M-V in C-PCM": 32.6}, "energy_without_thermal_terms_by_ωB97M-V_kJ_per_mol": -31.6, "centre": "Ge2", "centre's_charge": 1.33, "centre's_neighbours": [{"atoms": "Ge2–Ge5", "group": "GeH₃, which leaves", "length_ang": 2.456, "bond_order": 0.89, "charge": 0.28}, {"atoms": "Ge2–O1", "group": "OH", "length_ang": 1.838, "bond_order": 0.68, "charge": -0.84, "hydrogen_bonds_accepted": 1, "angle_from_the_leaving_atom": 170}, {"atoms": "Ge2–O3", "group": "OH₂", "length_ang": 2.172, "bond_order": 0.3, "charge": -0.72, "hydrogen_bonds_accepted": 0, "angle_from_the_leaving_atom": 89}, {"atoms": "Ge2–O4", "group": "OH₂", "length_ang": 2.191, "bond_order": 0.3, "charge": -0.71, "hydrogen_bonds_accepted": 0, "angle_from_the_leaving_atom": 89}, {"atoms": "Ge2–O6", "group": "O(O)", "length_ang": 1.95, "bond_order": 0.52, "charge": -0.52, "hydrogen_bonds_accepted": 0, "angle_from_the_leaving_atom": 90}, {"atoms": "Ge2–F11", "group": "F", "length_ang": 1.862, "bond_order": 0.5, "charge": -0.64, "hydrogen_bonds_accepted": 0, "angle_from_the_leaving_atom": 97}], "imaginary_modes_counted_as_real_per_cm": ["24i"]}, {"point": "saddle 4", "what": "Between the two ends of its descents, Ge5–O6 forms, Ge2–Ge5 breaks, O6–O7 breaks and H21 moves from O3 to O10.", "unstable_mode_per_cm": "480i", "that_mode_mostly_changes": ["O6–O7", "Ge5–O6"], "free_energy_at_25_C_kJ_per_mol": {"ωB97M-V": 95.6, "PBE0-D3(BJ)": 86.8, "r²SCAN-D4": 45.9, "LC-ωPBE-D3(BJ)": 123.3, "ωB97M-V in C-PCM": 92.5}, "energy_without_thermal_terms_by_ωB97M-V_kJ_per_mol": 26.6, "centre": "Ge2", "centre's_charge": 1.44, "centre's_neighbours": [{"atoms": "Ge2–Ge5", "group": "GeH₃(O), which leaves", "length_ang": 2.57, "bond_order": 0.63, "charge": 0.3}, {"atoms": "Ge2–O1", "group": "OH", "length_ang": 1.814, "bond_order": 0.72, "charge": -0.89, "hydrogen_bonds_accepted": 0, "angle_from_the_leaving_atom": 168}, {"atoms": "Ge2–O3", "group": "OH₂", "length_ang": 2.061, "bond_order": 0.37, "charge": -0.71, "hydrogen_bonds_accepted": 0, "angle_from_the_leaving_atom": 96}, {"atoms": "Ge2–O4", "group": "OH₂", "length_ang": 2.001, "bond_order": 0.42, "charge": -0.7, "hydrogen_bonds_accepted": 0, "angle_from_the_leaving_atom": 98}, {"atoms": "Ge2–O6", "group": "O(Ge)(O)", "length_ang": 1.882, "bond_order": 0.61, "charge": -0.54, "hydrogen_bonds_accepted": 0, "angle_from_the_leaving_atom": 66}, {"atoms": "Ge2–F11", "group": "F", "length_ang": 1.897, "bond_order": 0.45, "charge": -0.62, "hydrogen_bonds_accepted": 1, "angle_from_the_leaving_atom": 90}], "other_changing_bonds": [{"atoms": "Ge5–O6", "length_ang": 2.491, "bond_order": 0.23}, {"atoms": "O6–O7", "length_ang": 1.697, "bond_order": 0.65}], "other_imaginary_modes_counted_as_real_per_cm": ["10i"]}, {"point": "the products' complex", "molecules": "Ge₂H₇O₄F + C₂H₄O₂ + 3 H₂O", "free_energy_at_25_C_kJ_per_mol": {"ωB97M-V": -368.0, "PBE0-D3(BJ)": -345.0, "r²SCAN-D4": -358.2, "LC-ωPBE-D3(BJ)": -363.9, "ωB97M-V in C-PCM": -369.0}, "energy_without_thermal_terms_by_ωB97M-V_kJ_per_mol": -447.5, "centre": "Ge2", "centre's_charge": 1.76, "centre's_neighbours": [{"atoms": "Ge2–Ge5", "group": "GeH₃(O), which leaves", "length_ang": 3.206, "bond_order": 0, "charge": 0.82}, {"atoms": "Ge2–O1", "group": "OH", "length_ang": 1.79, "bond_order": 0.75, "charge": -0.87, "hydrogen_bonds_accepted": 0}, {"atoms": "Ge2–O3", "group": "OH", "length_ang": 1.798, "bond_order": 0.71, "charge": -0.84, "hydrogen_bonds_accepted": 1}, {"atoms": "Ge2–O4", "group": "OH₂", "length_ang": 2.055, "bond_order": 0.38, "charge": -0.71, "hydrogen_bonds_accepted": 0}, {"atoms": "Ge2–O6", "group": "O(Ge)", "length_ang": 1.771, "bond_order": 0.77, "charge": -0.95, "hydrogen_bonds_accepted": 0}, {"atoms": "Ge2–F11", "group": "F", "length_ang": 1.834, "bond_order": 0.51, "charge": -0.63, "hydrogen_bonds_accepted": 0}]}], "barrier": {"at_25_C_kJ_per_mol": {"ωB97M-V": 95.6, "PBE0-D3(BJ)": 87.0, "r²SCAN-D4": 73.1, "LC-ωPBE-D3(BJ)": 123.3, "ωB97M-V in C-PCM": 92.5}, "range_over_the_methods_kJ_per_mol": 50.2, "that_range_as_percent_of_ωB97M-V's_barrier": 52, "by_ωB97M-V_it_runs": "from the separate reactants to saddle 4", "its_parts_by_ωB97M-V_kJ_per_mol": {"energy_in_a_vacuum": 21.5, "the_continuum": 5.1, "zero_point_energy": 10.7, "thermal_enthalpy": -1.0, "minus_T_times_entropy": 59.3}, "the_same_rise_by_the_structures'_B3LYP-D4_kJ_per_mol": 75.9}, "rates": [{"celsius": 25, "barrier_by_ωB97M-V_kJ_per_mol": 95.6, "log10_of_the_rate_per_second_with_1_mol_per_L_of_etchant_with_its_parts_together": {"ωB97M-V": -4.0, "PBE0-D3(BJ)": -2.4, "r²SCAN-D4": 0.0, "LC-ωPBE-D3(BJ)": -8.8, "ωB97M-V in C-PCM": -3.4}}, {"celsius": 80, "barrier_by_ωB97M-V_kJ_per_mol": 106.4, "log10_of_the_rate_per_second_with_1_mol_per_L_of_etchant_with_its_parts_together": {"ωB97M-V": -2.9, "PBE0-D3(BJ)": -1.8, "r²SCAN-D4": 0.3, "LC-ωPBE-D3(BJ)": -7.0, "ωB97M-V in C-PCM": -2.4}}], "another_path": {"mechanism": "oxidation in several steps", "points": ["the reactants' complex", {"point": "saddle 5", "what": "Between the two ends of its descents, Ge2–O6 forms, H25 moves from F11 to O4, H26 moves from O12 to F11, H27 moves from O6 to O13 and H29 moves from O13 to O12.", "unstable_mode_per_cm": "643i", "that_mode_mostly_changes": ["O13–H29", "O12–H29"], "free_energy_at_25_C_kJ_per_mol": {"ωB97M-V": 72.2, "PBE0-D3(BJ)": 66.0, "r²SCAN-D4": 54.1, "LC-ωPBE-D3(BJ)": 70.1, "ωB97M-V in C-PCM": 77.1}, "energy_without_thermal_terms_by_ωB97M-V_kJ_per_mol": 17.5, "centre": "Ge2", "centre's_charge": 1.32, "centre's_neighbours": [{"atoms": "Ge2–Ge5", "group": "GeH₃, which leaves", "length_ang": 2.444, "bond_order": 0.9, "charge": 0.28}, {"atoms": "Ge2–O1", "group": "OH", "length_ang": 1.798, "bond_order": 0.78, "charge": -0.88, "hydrogen_bonds_accepted": 0, "angle_from_the_leaving_atom": 128}, {"atoms": "Ge2–O3", "group": "OH", "length_ang": 1.843, "bond_order": 0.69, "charge": -0.92, "hydrogen_bonds_accepted": 0, "angle_from_the_leaving_atom": 98}, {"atoms": "Ge2–O4", "group": "OH₂", "length_ang": 1.892, "bond_order": 0.56, "charge": -0.72, "hydrogen_bonds_accepted": 0, "angle_from_the_leaving_atom": 123}, {"atoms": "Ge2–O6", "group": "O(O)", "length_ang": 2.292, "bond_order": 0.26, "charge": -0.51, "hydrogen_bonds_accepted": 1, "angle_from_the_leaving_atom": 87}], "other_changing_bonds": [{"atoms": "O4–H25", "length_ang": 1.099, "bond_order": 0.53}, {"atoms": "O6–H27", "length_ang": 1.467, "bond_order": 0.22}, {"atoms": "F11–H25", "length_ang": 1.278, "bond_order": 0.29}, {"atoms": "F11–H26", "length_ang": 1.464, "bond_order": 0.18}, {"atoms": "O12–H26", "length_ang": 1.026, "bond_order": 0.65}, {"atoms": "O12–H29", "length_ang": 1.205, "bond_order": 0.42}, {"atoms": "O13–H27", "length_ang": 1.049, "bond_order": 0.62}, {"atoms": "O13–H29", "length_ang": 1.212, "bond_order": 0.42}], "other_imaginary_modes_counted_as_real_per_cm": ["16i"]}, {"point": "intermediate 4", "what": "an adduct", "molecules": "Ge₂C₂H₁₀O₆ + HF + 3 H₂O", "free_energy_at_25_C_kJ_per_mol": {"ωB97M-V": 33.2, "PBE0-D3(BJ)": 34.9, "r²SCAN-D4": 29.7, "LC-ωPBE-D3(BJ)": 35.9, "ωB97M-V in C-PCM": 30.6}, "energy_without_thermal_terms_by_ωB97M-V_kJ_per_mol": -29.0, "centre": "Ge2", "centre's_charge": 1.32, "centre's_neighbours": [{"atoms": "Ge2–Ge5", "group": "GeH₃, which leaves", "length_ang": 2.443, "bond_order": 0.9, "charge": 0.28}, {"atoms": "Ge2–O1", "group": "OH", "length_ang": 1.8, "bond_order": 0.76, "charge": -0.87, "hydrogen_bonds_accepted": 0, "angle_from_the_leaving_atom": 124}, {"atoms": "Ge2–O3", "group": "OH", "length_ang": 1.82, "bond_order": 0.71, "charge": -0.83, "hydrogen_bonds_accepted": 1, "angle_from_the_leaving_atom": 122}, {"atoms": "Ge2–O4", "group": "OH₂", "length_ang": 2.371, "bond_order": 0.22, "charge": -0.74, "hydrogen_bonds_accepted": 0, "angle_from_the_leaving_atom": 86}, {"atoms": "Ge2–O6", "group": "O(O)", "length_ang": 1.916, "bond_order": 0.54, "charge": -0.51, "hydrogen_bonds_accepted": 0, "angle_from_the_leaving_atom": 104}]}, {"point": "saddle 6", "what": "Between the two ends of its descents, Ge5–O6 forms, Ge2–Ge5 breaks and O6–O7 breaks.", "unstable_mode_per_cm": "481i", "that_mode_mostly_changes": ["O6–O7", "Ge5–O6"], "free_energy_at_25_C_kJ_per_mol": {"ωB97M-V": 106.4, "PBE0-D3(BJ)": 86.7, "r²SCAN-D4": 52.8, "LC-ωPBE-D3(BJ)": 129.7, "ωB97M-V in C-PCM": 101.8}, "energy_without_thermal_terms_by_ωB97M-V_kJ_per_mol": 48.6, "centre": "Ge2", "centre's_charge": 1.43, "centre's_neighbours": [{"atoms": "Ge2–Ge5", "group": "GeH₃(O), which leaves", "length_ang": 2.575, "bond_order": 0.61, "charge": 0.36}, {"atoms": "Ge2–O1", "group": "OH₂", "length_ang": 1.976, "bond_order": 0.45, "charge": -0.7, "hydrogen_bonds_accepted": 0, "angle_from_the_leaving_atom": 95}, {"atoms": "Ge2–O3", "group": "OH", "length_ang": 1.825, "bond_order": 0.67, "charge": -0.8, "hydrogen_bonds_accepted": 1, "angle_from_the_leaving_atom": 122}, {"atoms": "Ge2–O4", "group": "OH", "length_ang": 1.786, "bond_order": 0.78, "charge": -0.89, "hydrogen_bonds_accepted": 0, "angle_from_the_leaving_atom": 129}, {"atoms": "Ge2–O6", "group": "O(Ge)(O)", "length_ang": 1.879, "bond_order": 0.64, "charge": -0.54, "hydrogen_bonds_accepted": 0, "angle_from_the_leaving_atom": 64}], "other_changing_bonds": [{"atoms": "Ge5–O6", "length_ang": 2.423, "bond_order": 0.26}, {"atoms": "O6–O7", "length_ang": 1.73, "bond_order": 0.6}]}, "the products' complex"], "barrier_at_25_C_kJ_per_mol": {"ωB97M-V": 106.4, "PBE0-D3(BJ)": 86.7, "r²SCAN-D4": 54.1, "LC-ωPBE-D3(BJ)": 129.7, "ωB97M-V in C-PCM": 101.8}}, "net_reaction": {"about": "That bond's reaction with the neutral reagent, between separate molecules in the continuum with no explicit water, each at 1 mol/L but for water, which is pure. The path's own products may differ from these, as by taking up water. Against eight measured equilibria, ωB97M-V's net reactions are 28 kJ/mol (109%) too favourable for the four in which HF replaces a borate's OH, and 6 (47%) off on average for the rest.", "smiles": "CC(=O)OO + [OH][Ge]([OH])([OH])[GeH3] >> CC(=O)O + [OH][Ge]([OH])([OH])[O][GeH3]", "free_energy_at_25_C_kJ_per_mol": {"ωB97M-V": -367.4, "PBE0-D3(BJ)": -349.6, "r²SCAN-D4": -352.5, "LC-ωPBE-D3(BJ)": -369.4, "CCSD(T)": -373.3, "ωB97M-V in C-PCM": -369.0}, "energy_without_thermal_terms_by_ωB97M-V_kJ_per_mol": -373.1}, "other_saddles_or_held_points": {"about": "These are the structures' own B3LYP-D4 energies, with no thermal terms, above the reactants' complex. None is on the paths above.", "list": [{"between": ["the reactants' complex", "an adduct"], "is_a_saddle": true, "energy_kJ_per_mol": 44.4, "changing_bonds_ang": ["Ge–O 2.34", "O–H 1.29", "O–H 1.14"]}, {"between": ["intermediate 2", "a side reaction's product"], "is_a_saddle": true, "energy_kJ_per_mol": 65.0, "changing_bonds_ang": ["O–H 1.16", "Ge–O 2.10", "O–H 1.37", "O–H 1.27", "O–H 1.09"]}, {"between": ["intermediate 3", "an adduct"], "is_a_saddle": true, "energy_kJ_per_mol": 75.1, "changing_bonds_ang": ["O–H 1.38", "O–H 1.09"]}, {"between": ["intermediate 3", "a side reaction's product"], "is_a_saddle": true, "energy_kJ_per_mol": 76.6, "changing_bonds_ang": ["O–H 1.24", "Ge–O 2.13", "Ge–O 2.83", "O–H 1.42", "O–H 1.19", "O–H 1.07"]}, {"between": ["the products' complex", "an adduct"], "is_a_saddle": true, "energy_kJ_per_mol": 82.6, "changing_bonds_ang": ["Ge–Ge 2.57", "Ge–O 1.92", "Ge–O 2.49", "O–O 1.70"]}]}, "starts_in_the_search": 7071, "series": ["Ge–GeH₃, with OH or GeH₃ on the centre, in which what changes is the number of GeH₃ groups on the centre", "Ge–GeH₃, with H or OH on the centre, in which what changes is the number of OH groups on the centre", "Ge–GeH₃, with OH or F on the centre, in which what changes is the number of F groups on the centre", "M(OH)₃–M′H₃, in which what changes is the elements M and M′", "Ge(OH)₃–GeH₃ with each etchant"], "structures_ang": {"the separate cluster": ["O -0.567 -2.142 0.263", "Ge 0.351 -0.594 0.139", "O 1.337 -0.820 1.627", "O 1.568 -0.811 -1.187", "Ge -0.968 1.454 -0.036", "H -1.269 -2.207 -0.403", "H 1.903 -0.053 1.808", "H 1.298 -0.361 -2.004", "H -2.002 1.441 1.099", "H -1.651 1.455 -1.410", "H -0.002 2.638 0.104"], "the reactants' complex": ["O 1.373 -2.019 0.679", "Ge 1.080 -0.816 2.008", "O 2.630 -0.687 2.919", "O 1.130 0.825 1.259", "Ge -0.933 -1.438 3.234", "O -2.166 -0.105 0.321", "O -2.522 0.817 -0.713", "C -1.842 1.982 -0.646", "C -2.289 2.918 -1.726", "O -0.989 2.216 0.185", "F 3.518 -1.277 -0.868", "O -0.634 -1.708 -1.072", "O 2.423 0.815 -1.109", "O 0.313 0.309 -2.701", "H 2.199 -1.833 0.176", "H 2.816 -1.484 3.440", "H 0.253 1.166 0.973", "H -1.817 -2.262 2.291", "H -0.486 -2.271 4.444", "H -1.628 -0.145 3.678", "H 0.123 -1.936 -0.465", "H -3.109 2.502 -2.323", "H -1.423 3.128 -2.372", "H -2.603 3.863 -1.257", "H 3.052 -0.326 -1.009", "H -1.012 -2.547 -1.377", "H -1.606 -0.771 -0.194", "H 1.978 0.905 -0.223", "H 1.672 0.672 -1.750", "H 0.559 -0.022 -3.578", "H -0.062 -0.469 -2.225"], "saddle 1": ["O -0.032 -0.478 -0.712", "Ge -1.169 0.862 -0.315", "O 0.166 2.111 0.244", "O -1.978 0.613 1.252", "Ge -2.485 1.885 -2.091", "O -2.130 -2.607 1.279", "O -0.763 -3.032 1.256", "C 0.073 -2.223 1.920", "C 1.483 -2.713 1.840", "O -0.285 -1.209 2.500", "F -2.342 -1.600 -0.925", "O 1.787 2.715 -1.626", "O 1.772 0.220 -2.641", "O 1.339 1.105 2.314", "H -0.646 -1.214 -0.951", "H 0.691 1.758 1.049", "H -1.522 -0.083 1.776", "H -2.059 1.190 -3.388", "H -3.959 1.637 -1.758", "H -2.138 3.379 -2.100", "H 0.828 2.395 -0.500", "H 1.545 -3.730 1.433", "H 1.931 -2.668 2.843", "H 2.037 -2.021 1.185", "H 1.851 1.840 -2.098", "H 1.390 3.330 -2.261", "H 2.256 0.841 2.142", "H -2.241 -2.179 0.318", "H 2.601 -0.261 -2.495", "H 0.855 0.264 2.468", "H 1.144 -0.125 -1.958"], "intermediate 1": ["O -2.103 1.262 0.259", "Ge -1.233 0.143 -0.897", "O 0.188 1.668 -0.928", "O 0.036 -0.857 -0.058", "Ge -1.502 0.174 -3.320", "O -1.197 1.289 2.724", "O -1.204 -0.124 2.947", "C 0.035 -0.645 3.070", "C -0.036 -2.123 3.298", "O 1.052 0.015 2.998", "F -2.530 -1.194 -0.592", "O 2.207 -1.429 -1.619", "O 2.108 1.073 -2.674", "O 1.394 2.261 1.363", "H -3.001 0.919 0.404", "H 0.638 1.873 -0.055", "H -0.369 -1.678 0.265", "H -3.001 0.034 -3.625", "H -0.943 1.483 -3.894", "H -0.728 -1.034 -3.872", "H 0.918 1.495 -1.592", "H 0.594 -2.377 4.163", "H 0.386 -2.619 2.410", "H -1.064 -2.468 3.459", "H 1.415 -1.290 -1.042", "H 1.957 -2.144 -2.224", "H 2.356 2.261 1.243", "H -1.519 1.328 1.766", "H 2.206 0.122 -2.408", "H 1.215 1.530 1.996", "H 1.727 1.052 -3.566"], "saddle 2": ["O -3.201 -0.248 0.802", "Ge -1.479 -0.600 1.179", "O -1.125 -0.474 -0.894", "O -0.475 0.986 1.311", "Ge -0.364 -2.755 1.430", "O 1.273 0.186 -1.378", "O 1.047 1.558 -0.998", "C 0.675 2.368 -2.004", "C 0.440 3.767 -1.509", "O 0.557 1.998 -3.157", "F -1.838 -0.388 2.994", "O -1.969 -2.783 -2.007", "O 2.715 -0.631 0.664", "O 1.555 0.655 2.577", "H -3.339 -0.190 -0.156", "H -1.412 -1.311 -1.349", "H -0.125 1.341 0.466", "H -1.451 -3.796 1.741", "H 0.374 -3.103 0.132", "H 0.610 -2.625 2.610", "H -0.131 -0.312 -1.145", "H 0.520 3.837 -0.418", "H 1.185 4.430 -1.977", "H -0.558 4.092 -1.837", "H -1.875 -2.844 -2.971", "H -1.408 -3.496 -1.661", "H 1.396 0.057 3.327", "H 3.632 -0.371 0.494", "H 2.188 -0.323 -0.142", "H 0.489 0.847 1.990", "H 2.095 0.127 1.888"], "intermediate 2": ["O -0.496 0.074 3.012", "Ge 0.754 0.526 1.295", "O 1.400 -1.118 1.226", "O 2.180 1.178 0.009", "Ge -1.175 1.522 0.186", "O -0.448 -2.880 0.599", "O -1.262 -2.238 -0.397", "C -0.643 -1.959 -1.538", "C -1.563 -1.309 -2.530", "O 0.537 -2.214 -1.751", "F 1.666 1.439 2.534", "O 2.168 -0.051 -2.315", "O 1.870 3.777 -0.428", "O -1.785 -2.166 2.722", "H 0.027 -0.021 3.825", "H 0.685 -1.802 0.998", "H 2.103 2.163 -0.166", "H -0.857 1.566 -1.312", "H -1.307 2.934 0.773", "H -2.399 0.659 0.504", "H -1.034 -0.783 2.920", "H -1.073 -0.408 -2.924", "H -1.717 -2.008 -3.367", "H -2.531 -1.048 -2.085", "H 1.752 0.492 -3.001", "H 1.586 -0.839 -2.225", "H -2.713 -2.046 2.470", "H 2.458 4.331 0.109", "H 0.974 4.020 -0.143", "H 2.160 0.716 -0.890", "H -1.315 -2.504 1.889"], "saddle 3": ["O -0.677 0.609 3.110", "Ge 0.677 1.136 1.470", "O 1.692 -0.245 1.968", "O 2.144 1.691 0.114", "Ge -1.223 2.210 0.368", "O -0.224 -0.888 0.013", "O -1.265 -0.756 -0.962", "C -0.868 -0.499 -2.205", "C -2.039 -0.330 -3.128", "O 0.301 -0.392 -2.552", "F 1.362 2.339 2.632", "O 2.796 -0.238 -1.459", "O 1.907 -2.387 0.105", "O -1.636 -1.633 2.124", "H -0.191 0.426 3.932", "H 1.817 -0.953 1.299", "H 1.910 2.440 -0.460", "H -0.926 2.281 -1.133", "H -1.290 3.614 0.991", "H -2.476 1.393 0.688", "H -1.132 -0.255 2.861", "H -2.091 0.731 -3.419", "H -1.865 -0.925 -4.037", "H -2.984 -0.624 -2.655", "H 1.906 -0.336 -1.874", "H 2.861 -1.036 -0.899", "H -2.575 -1.601 1.889", "H 0.994 -2.036 -0.094", "H 1.787 -3.241 0.545", "H 2.448 0.932 -0.507", "H -1.138 -1.428 1.274"], "intermediate 3": ["O 1.023 -1.187 -0.443", "Ge -0.788 -0.879 -0.479", "O -0.196 1.151 0.013", "O -0.721 -1.339 1.663", "Ge -3.136 -0.215 -0.204", "O -0.814 -0.257 -2.327", "O 0.361 -0.502 -3.120", "C 1.287 0.465 -3.047", "C 2.456 0.159 -3.933", "O 1.187 1.455 -2.340", "F -1.089 -2.680 -0.846", "O -1.576 0.635 3.349", "O 0.888 1.512 2.466", "O 2.001 -1.042 2.100", "H 1.182 -2.089 -0.763", "H 0.371 1.431 -0.742", "H 0.221 -1.389 1.962", "H -3.661 0.401 -1.513", "H -3.250 0.816 0.931", "H -3.960 -1.469 0.144", "H 0.303 1.310 0.858", "H 2.270 -0.706 -4.581", "H 2.680 1.050 -4.538", "H 3.326 -0.043 -3.288", "H -1.790 0.383 4.261", "H -2.352 1.123 3.027", "H 1.866 -1.065 1.123", "H 0.042 1.337 2.939", "H 1.177 2.396 2.739", "H -1.128 -0.654 2.252", "H 1.820 -0.108 2.334"], "saddle 4": ["O 1.513 -1.759 0.282", "Ge -0.068 -0.903 0.041", "O 0.959 0.736 0.753", "O -0.658 -1.105 1.942", "Ge -2.116 0.391 -0.818", "O 0.124 -0.236 -1.709", "O 1.493 -0.397 -2.699", "C 2.458 0.410 -2.363", "C 3.622 0.376 -3.327", "O 2.463 1.154 -1.375", "F -0.924 -2.549 -0.350", "O -1.654 0.999 3.098", "O -0.561 2.868 1.408", "O -2.356 -3.143 1.853", "H 1.425 -2.677 -0.014", "H 0.404 1.533 0.969", "H -1.068 -0.280 2.376", "H -1.876 1.888 -1.076", "H -3.068 0.247 0.397", "H -2.788 -0.271 -2.032", "H 1.530 0.991 -0.031", "H 4.553 0.262 -2.752", "H 3.529 -0.428 -4.066", "H 3.657 1.348 -3.846", "H -2.623 0.996 3.040", "H -1.362 1.754 2.536", "H -1.997 -3.251 0.948", "H -1.101 3.187 0.666", "H -0.114 3.651 1.767", "H -1.317 -1.855 2.048", "H -2.079 -3.938 2.336"], "the products' complex": ["O -0.785 -3.118 1.321", "Ge -0.546 -1.655 0.318", "O 1.109 -0.994 0.079", "O -0.811 -0.527 2.015", "Ge -2.532 -0.788 -2.044", "O -1.905 -0.726 -0.335", "O 0.006 1.940 -1.418", "C 0.693 1.439 -2.308", "C 0.787 2.016 -3.690", "O 1.394 0.335 -2.144", "F -0.351 -2.705 -1.173", "O 1.007 -1.114 3.910", "O 2.210 0.613 2.004", "O -0.165 1.931 1.299", "H -1.024 -2.906 2.236", "H 1.472 -0.441 0.821", "H -0.179 -0.751 2.752", "H -1.374 -0.544 -3.022", "H -3.556 0.357 -2.068", "H -3.198 -2.156 -2.266", "H 1.253 -0.104 -1.240", "H 0.205 1.373 -4.371", "H 0.377 3.032 -3.713", "H 1.830 2.009 -4.039", "H 0.784 -0.926 4.836", "H 1.297 -2.040 3.898", "H -0.106 1.910 0.312", "H 1.952 0.097 2.794", "H 1.495 1.275 1.905", "H -0.665 0.443 1.805", "H -0.675 2.723 1.527"], "saddle 5": ["O 1.649 0.708 -2.196", "Ge 0.290 -0.349 -1.678", "O -0.057 -1.095 -3.328", "O -1.265 0.725 -1.755", "Ge 0.413 -2.414 -0.376", "O 0.472 0.766 0.315", "O 1.410 0.134 1.195", "C 2.672 0.562 1.050", "C 3.590 -0.114 2.023", "O 3.011 1.381 0.212", "F -3.322 -0.453 -1.598", "O -3.106 -1.020 0.815", "O -1.667 0.737 1.635", "O -1.811 2.865 -0.314", "H 2.070 1.123 -1.416", "H -0.128 -0.426 -4.027", "H -1.358 1.549 -1.183", "H 1.892 -2.720 -0.095", "H -0.364 -2.251 0.936", "H -0.203 -3.530 -1.236", "H -2.638 -1.870 0.877", "H 4.187 0.655 2.536", "H 4.280 -0.756 1.453", "H 3.043 -0.721 2.754", "H -2.220 0.182 -1.713", "H -3.233 -0.831 -0.186", "H -0.754 0.714 1.119", "H -1.479 0.641 2.583", "H -2.377 -0.165 1.249", "H -1.089 3.507 -0.220", "H -1.907 2.465 0.570"], "intermediate 4": ["O 2.256 0.337 -2.501", "Ge 1.139 0.008 -1.129", "O 2.000 0.116 0.471", "O 2.079 -2.166 -1.245", "Ge -1.031 -1.093 -1.349", "O 0.712 1.876 -1.138", "O -0.169 2.137 -0.031", "C -1.364 2.651 -0.388", "C -1.651 2.886 -1.831", "O -2.127 2.887 0.537", "F -0.534 -2.224 2.287", "O 0.406 -0.083 2.658", "O -1.428 1.841 3.024", "O 1.283 -3.635 0.852", "H 2.523 -0.480 -2.950", "H 0.954 0.119 1.855", "H 3.050 -2.179 -1.226", "H -1.434 -0.940 -2.823", "H -2.016 -0.354 -0.435", "H -0.895 -2.567 -0.959", "H 0.859 -4.464 0.583", "H -1.588 1.936 -2.382", "H -2.653 3.318 -1.929", "H -0.895 3.560 -2.260", "H -1.700 2.231 2.162", "H 2.498 -0.699 0.651", "H -0.135 -1.244 2.455", "H -2.242 1.479 3.406", "H -0.280 0.636 2.749", "H 1.786 -2.738 -0.480", "H 0.596 -3.150 1.365"], "saddle 6": ["O -0.661 1.192 2.208", "Ge -0.342 0.591 0.353", "O 0.719 -0.779 0.926", "O -2.033 0.024 0.238", "Ge 0.655 2.832 -0.430", "O 0.130 0.704 -1.462", "O 0.081 -0.498 -2.707", "C -1.124 -0.895 -3.024", "C -1.135 -1.823 -4.219", "O -2.158 -0.554 -2.448", "F 2.397 -0.505 2.636", "O 1.808 -2.085 -1.154", "O -1.610 -0.699 3.739", "O 1.535 1.978 3.373", "H 0.169 1.554 2.669", "H 1.127 -1.285 0.168", "H -2.199 -0.170 -0.715", "H 2.138 2.692 -0.791", "H -0.159 3.540 -1.518", "H 0.516 3.612 0.899", "H 1.261 -1.673 -1.854", "H -1.395 -1.220 -5.105", "H -0.158 -2.292 -4.386", "H -1.913 -2.586 -4.077", "H 1.680 -0.618 1.911", "H 1.968 2.676 2.855", "H 1.583 -3.028 -1.180", "H -2.579 -0.744 3.691", "H -1.307 -1.562 3.415", "H -1.038 0.459 2.798", "H 2.045 1.162 3.186"]}, "run_times": ["search by a learned potential (OrbMol-v2) plus a model of solvation (31 atoms): 805 s on 32 vCPUs (AMD EPYC).", "convergence of saddles, with the descents to their ends, by B3LYP-D4 in C-PCM water, in PySCF, 9 runs (31 atoms): 657 to 4,177 s each on 16 vCPUs (AMD EPYC, Intel Xeon).", "relaxation of the lowest candidates by B3LYP-D4 in C-PCM water, in PySCF, 7 runs (31 atoms): 572 to 1,193 s each on 16 vCPUs (AMD EPYC, Intel Xeon).", "vibrations by B3LYP-D4 in C-PCM water, in PySCF, 13 runs (31 atoms): 773 to 1,743 s each on 32 vCPUs (AMD EPYC, Intel Xeon).", "def2-TZVPD single points in PySCF, in four functionals in SMD water, and in ωB97M-V also in C-PCM and a vacuum, 14 runs (31 atoms): 802 to 2,004 s each on 8 vCPUs (AMD EPYC, Intel Xeon).", "search by a learned potential (OrbMol-v2) plus a model of solvation, 3 runs (11 to 20 atoms): 94 to 1,059 s each on 16 vCPUs (AMD EPYC).", "relaxation of the lowest candidates by B3LYP-D4 in C-PCM water, in PySCF, 5 runs (8 to 20 atoms): 30 to 468 s each on 4 vCPUs (AMD EPYC).", "vibrations by B3LYP-D4 in C-PCM water, in PySCF, 3 runs (8 to 11 atoms): 50 to 210 s each on 4 vCPUs (AMD EPYC).", "vibrations by B3LYP-D4 in C-PCM water, in PySCF, 2 runs (12 to 20 atoms): 163 to 291 s each on 16 vCPUs (AMD EPYC).", "search by a learned potential (OrbMol-v2) plus a model of solvation, 2 runs (8 to 9 atoms): 22 to 279 s each on 4 vCPUs (AMD EPYC).", "def2-TZVPD single points in PySCF, in four functionals in SMD water, and in ωB97M-V also in C-PCM and a vacuum, 5 runs (8 to 20 atoms): 44 to 372 s each on 4 vCPUs (AMD EPYC)."]}